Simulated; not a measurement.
{"formula": "Mg5Ga2Sn", "space_group": "I4/mcm", "property": "optical response and colour of a metal", "method": {"name": "r²SCAN", "program": "dft", "known_error": "In our tests on 21 metals, its reflectance near 633 nm missed the measured one by 4 percentage points in the median, but by 19 to 28 in copper, TiN and AuAl₂, and in an earlier test by 38 in VN."}, "notes": ["The spectrum is that of independent particles, without local fields or spin–orbit coupling. The free electrons' damping isn't calculated, but taken as 0.1 eV. The transitions between bands are smeared by 0.1 eV, and their lifetimes, which would smooth peaks and dips, are left out.", "A reflectance is a flat surface's at normal incidence, and the colour is that of its mirror reflection in daylight. They and ε are means over polarisations. The film is free-standing and has that mean ε, and the sunlight is AM1.5G. The sphere is far smaller than the wavelength, and a value for a range is a mean over photon energy. The dip is the lowest clear local minimum from 390 to 750 nm, and its place is only rough.", "The lowest plasmon is taken as the first energy at which ε₁ rises through zero with an ε₂ under 2, or under 5 if that zero is sharp. The strongest peak of energy loss can lie far higher. Over 8 eV ε₁ often grazes zero, so the plasmon can be many eV wide, and another zero could have counted. Its energy hasn't been tested against measurement."], "values": {"unscreened_plasma_energy_of_free_electrons_eV": 4.81, "least_unscreened_plasma_energy_over_polarisations_eV": 4.67, "polarisation_of_plasmon_and_onset": "none, as they are those of the mean ε", "lowest_plasmon_eV": 12.74, "interband_onset_eV": null, "reflectance_percent": {"450 nm": 70, "550 nm": 67, "633 nm": 66, "650 nm": 66}, "permittivity_at_633_nm": {"ε1": -10, "ε2": 28}, "dip_in_reflectance": {"wavelength_nm": 650, "reflectance_percent": 66}, "interband_ε2": {"0.5 eV": 95, "0.75 eV": 67, "1 eV": 47, "1.25 eV": 42, "1.5 eV": 36, "2 eV": 28, "3 eV": 14, "5 eV": 2.8}, "plasmonic_quality_−ε1/ε2_at_633_nm": 0.36, "colour_CIELAB": {"L*": 86, "a*": 0, "b*": -2, "C*": 2}, "sunlight_absorbed_by_an_opaque_piece_percent": 29, "daylight_through_a_10_nm_film_percent": 15, "width_of_hyperbolic_range_eV": 0.0, "absorption_of_a_small_sphere_in_water_um2_per_um3": {"400 to 700 nm": 10, "700 to 1350 nm": 3.4}, "mean_interband_ε2_from_800_to_2500_nm": 55}, "structure": {"cell": {"a": 7.097, "c": 13.596}, "sites": [["Mg", "4c", 0, 0, 0], ["Mg", "16l", 0.1701, 0.6701, 0.14], ["Ga", "8h", 0.3733, 0.8733, 0], ["Sn", "4a", 0, 0, 0.25]], "relaxed_in": "r²SCAN", "starting_structure": "a calculated one from the Alexandria database"}, "ground_state": {"method": "r²SCAN", "program": "dft", "energy_above_hull_meV_per_atom": 60, "magnetic_order": "none"}, "notes_on_the_results": {"notes": ["The free electrons' plasma energy is 4.81 eV (4.7 across c and 5.1 along c). With the transitions between bands, the lowest plasmon lies at 12.74 eV, where the mean ε₁ rises through zero and ε₂, with the free electrons' part, is 0.12.", "The mean ε₂ of the transitions between bands is already over 1 at 0.3 eV, the lowest energy that is looked at, so no onset is given. A clear window, in which it stays under 1 just above the plasmon, is looked for only where the plasmon lies under 5 eV.", "The absorption of a small sphere of it in water has no strong, clear peak between 0.5 and 5 eV, but rises to 112 μm² per μm³ by 5 eV. The sphere's plasmon needs ε₁ near −3.5 and a small ε₂."]}, "run_times": {"this_property": ["r²SCAN single point with independent-particle optics (16 atoms, 200 k-points, 100-point k-mesh for the optics, 190 bands, k·p interpolation between the k-points): 1.7 min on 4 vCPUs (Intel Xeon)."]}}